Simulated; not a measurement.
{"formula": "TiMnFeGe", "space_group": "F-43m", "property": "optical response and colour of a metal", "method": {"name": "r²SCAN", "program": "dft", "known_error": "In our tests on 21 metals, its reflectance near 633 nm missed the measured one by 4 percentage points in the median, but by 19 to 28 in copper, TiN and AuAl₂, and in an earlier test by 38 in VN."}, "notes": ["The spectrum is that of independent particles, without local fields or spin–orbit coupling. The free electrons' damping isn't calculated, but taken as 0.1 eV. The transitions between bands are smeared by 0.1 eV, and their lifetimes, which would smooth peaks and dips, are left out.", "A reflectance is a flat surface's at normal incidence, and the colour is that of its mirror reflection in daylight. They and ε are means over polarisations. The film is free-standing and has that mean ε, and the sunlight is AM1.5G. The sphere is far smaller than the wavelength, and a value for a range is a mean over photon energy.", "These are the figures of the magnetic order that is given, and can change much with that order. The plasma energy and colour can be far off if the moments are false.", "The lowest plasmon is taken as the first energy at which ε₁ rises through zero with an ε₂ under 2, or under 5 if that zero is sharp. The strongest peak of energy loss can lie far higher. Over 8 eV ε₁ often grazes zero, so the plasmon can be many eV wide, and another zero could have counted. Its energy hasn't been tested against measurement.", "The remaining notes are on the crystal's structure and ground state.", "r²SCAN puts the magnetic metals Cr, Fe and Co too low in energy beside many of their compounds, so one that has been made can seem unstable, most of all where that element is among its competing phases.", "r²SCAN can give a metal moments that are too large, or that the real one lacks, and can choose the wrong order."], "values": {"unscreened_plasma_energy_of_free_electrons_eV": 3.02, "lowest_plasmon_eV": 17.3, "interband_onset_eV": null, "reflectance_percent": {"450 nm": 49, "550 nm": 54, "633 nm": 56, "650 nm": 56}, "permittivity_at_633_nm": {"ε1": 6.9, "ε2": 28}, "interband_ε2": {"0.5 eV": 36, "0.75 eV": 37, "1 eV": 24, "1.25 eV": 17, "1.5 eV": 18, "2 eV": 27, "3 eV": 16, "5 eV": 10}, "colour_CIELAB": {"L*": 78, "a*": 1, "b*": 5, "C*": 5}, "sunlight_absorbed_by_an_opaque_piece_percent": 48, "daylight_through_a_10_nm_film_percent": 20, "absorption_of_a_small_sphere_in_water_um2_per_um3": {"400 to 700 nm": 12, "700 to 1350 nm": 4.2}, "mean_interband_ε2_from_800_to_2500_nm": 26}, "structure": {"cell": {"a": 6.023}, "sites": [["Ti", "4a", 0, 0, 0], ["Mn", "4c", 0.25, 0.25, 0.25], ["Fe", "4d", 0.75, 0.75, 0.75], ["Ge", "4b", 0.5, 0.5, 0.5]], "relaxed_in": "r²SCAN", "starting_structure": "a calculated one from the Open Quantum Materials Database"}, "ground_state": {"method": "r²SCAN", "program": "dft", "energy_above_hull_meV_per_atom": 184, "magnetic_order": "ferrimagnetic"}, "notes_on_the_results": {"notes": ["The mean ε₁ first rises through zero at 0.46 eV, but with an ε₂ of 46 that is too damped to count as a plasmon. The lowest zero that is sharp, or has little loss, is the plasmon at 17.30 eV.", "Up to 8 eV, the mean ε₂ of the transitions between bands has local peaks of 40 at 0.6 eV and 29 at 1.9 eV. It is already over 1 at 0.3 eV, the lowest energy that is looked at, so no onset is given. A clear window, in which it stays under 1 just above the plasmon, is looked for only where the plasmon lies under 5 eV.", "The absorption of a small sphere of it in water has no strong, clear peak between 0.5 and 5 eV, but rises to 51 μm² per μm³ by 5 eV. The sphere's plasmon needs ε₁ near −3.5 and a small ε₂."]}, "run_times": {"this_property": ["r²SCAN single point with independent-particle optics (4 atoms, 16×16×16 k-mesh, 65 bands, k·p interpolation between the k-points, spin-polarised): 1.7 min on 4 vCPUs (AMD EPYC)."]}}